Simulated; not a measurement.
{"formula": "Sr8P5Cl", "space_group": "I-4", "property": "Bader charges", "method": {"name": "r²SCAN+rVV10, with Bader's analysis of the density", "program": "our DFT code", "known_error": "In our tests on over 100 crystals, our DFT code's and VASP's mean charges of an element differed by 0.01 e in the median, and by about 0.3 e at most, in perchlorates, where our DFT code's match a calculation with all the electrons."}, "notes": ["A Bader charge is not an oxidation state: in a salt it's usually smaller, and in an alloy it also counts how the atoms share the space.", "Our own script averages the atoms' charges, and gives any maximum of the density on a bond between two like atoms of a non-metal or metalloid to those atoms.", "The remaining notes are on the crystal's structure and ground state.", "The gap in r²SCAN+rVV10 is typically 20 to 30% too narrow, by our tests."], "values": {"mean_charges_e": {"Sr": 1.4, "P": -2.05, "Cl": -0.92}, "mean_basin_volumes_Å3": {"Sr": 20.2, "P": 39.9, "Cl": 32.6}}, "structure": {"cell": {"a": 9.237, "c": 9.225}, "sites": [["Sr", "8g", 0.0693, 0.3103, 0.931], ["Sr", "8g", 0.0715, 0.173, 0.3075], ["P", "2a", 0, 0, 0], ["P", "8g", 0.1326, 0.2479, 0.6202], ["Cl", "2c", 0, 0.5, 0.25]], "relaxed_in": "r²SCAN+rVV10", "starting_structure": "a calculated one from the Alexandria database"}, "ground_state": {"method": "r²SCAN+rVV10", "program": "our DFT code", "energy_above_hull_meV_per_atom": 0, "magnetic_order": "none"}, "run_times": {"this_property": ["Our DFT code, r²SCAN+rVV10 single point with Bader charges (14 atoms, 96 k-points): 46 s on 4 vCPUs (Intel Xeon)."]}}